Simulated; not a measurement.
{"formula": "RbTlBiBr6", "space_group": "P312", "property": "effective masses", "method": {"name": "r²SCAN+rVV10 without spin–orbit coupling or phonons, as the bare bands' conductivity masses, averaged over each edge's carriers at 300 K", "program": "The DFT code and BoltzTraP2 26.3.1"}, "notes": ["A carrier's mass is the harmonic mean over directions.", "The distance to the next band is the least at one k-point, among the states within 0.1 eV of the edge.", "Spin–orbit coupling on its heavy atoms can change the masses markedly.", "The moments are held in their order, which a real crystal may have lost at 300 K. Another order, even of nearly the same energy, can halve or double a heavy mass.", "Values are capped at 50 mₑ. A heavier mass is only rough, and the interpolation's noise can make it far too light.", "The remaining notes are on the crystal's structure and ground state.", "r²SCAN+rVV10 can choose the wrong magnetic order, or give one to a crystal that really has none."], "caution": "Some of these results are doubtful; see the notes after them.", "values": {"electron_mass_mₑ": 4.0, "electron_masses_by_direction_mₑ": {"in the ab plane": 3.7, "along c": 4.9}, "electron_density_of_states_mass_mₑ": 2.3, "effective_density_of_conduction_states_at_300_K_per_cm3": 8.7e+19, "distance_to_the_next_conduction_band_of_its_spin_eV": 2.47, "hole_mass_mₑ": 16, "hole_masses_by_direction_mₑ": {"in the ab plane": 12, "along c": "over 50"}, "hole_density_of_states_mass_mₑ": 14, "effective_density_of_valence_states_at_300_K_per_cm3": 1.3e+21, "distance_to_the_next_valence_band_of_its_spin_eV": 0.99}, "structure": {"cell": {"a": 7.541, "c": 7.098}, "sites": [["Rb", "1a", 0, 0, 0], ["Tl", "1d", "1/3", "2/3", 0.5], ["Bi", "1f", "2/3", "1/3", 0.5], ["Br", "6l", 0.3809, 0.0103, 0.2591]], "relaxed_in": "r²SCAN+rVV10", "starting_structure": "a calculated one from the Alexandria database"}, "ground_state": {"method": "r²SCAN+rVV10", "program": "dft", "energy_above_hull_meV_per_atom": 86, "magnetic_order": "antiferromagnetic"}, "notes_on_the_results": {"notes": ["Holes: 11.5 mₑ in the ab plane and 88 along c, with a harmonic mean of 16.2. Their density-of-states mass, with all bands and valleys, is 13.7 mₑ. At the edge's own wavevector, the next band of its spin lies 1.09 eV lower. Among the states within 0.1 eV of the edge, that vertical distance falls to about 0.99 eV.", "The gap of these bands, 0.25 eV, is well under HSE06's, 0.72, so their edges may be other states than the real ones, or have other shapes.", "The magnetic cell is twice as large as the crystal's primitive cell. That folds the bands, so the next band can be the same one, brought from another wavevector.", "The remaining notes are on the crystal's structure and ground state.", "In r²SCAN+rVV10, a gap as narrow as this crystal's is often half the real one, or less."], "on_the_method": {"known_error": "We have no test on magnets or on bands as narrow as its electrons' and holes', whose masses depend strongly on the functional, and whose real carriers often hop as small polarons."}}, "run_times": {"this_property": ["r²SCAN+rVV10 single point with band energies, 6 runs (18 atoms, 196 k-points, spin-polarised): from 24 s (bands at 12 k-points) to 3.8 min (bands at 320 k-points) on 16 vCPUs (Intel Xeon), summing to 9.6 min.", "BoltzTraP2, band interpolation and Boltzmann transport (18 atoms, 4 bands, 81 irreducible k-points): 3 s on 4 vCPUs (AMD EPYC).", "Together these used 2.6 vCPU-hours."]}}